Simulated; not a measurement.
{"formula": "RbAsSeO6", "space_group": "P312", "property": "effective masses", "method": {"name": "r²SCAN without spin–orbit coupling or phonons, as the bare bands' conductivity masses, averaged over each edge's carriers at 300 K", "program": "The DFT code and BoltzTraP2 26.3.1", "known_error": "We have no test on bands as narrow as its holes', whose masses depend strongly on the functional, and whose real carriers often hop as small polarons, while in our tests the electrons' masses of 12 semiconductors were 8% off HSE06's."}, "notes": ["A carrier's mass is the harmonic mean over directions.", "The distance to the next band is the least at one k-point, among the states within 0.1 eV of the edge.", "Values are capped at 50 mₑ. A heavier mass is only rough, and the interpolation's noise can make it far too light.", "Coordinates of k are in the reciprocal axes of the conventional cell.", "The remaining notes are on the crystal's structure and ground state.", "The gap in r²SCAN is typically 20 to 30% too narrow, by our tests."], "values": {"electron_mass_mₑ": 0.67, "electron_masses_by_direction_mₑ": {"in the ab plane": 0.55, "along c": 1.1}, "electron_density_of_states_mass_mₑ": 0.67, "effective_density_of_conduction_states_at_300_K_per_cm3": 1.4e+19, "conduction_bottom_at": "Γ", "distance_to_the_next_conduction_band_eV": 2.06, "hole_mass_mₑ": 10, "hole_masses_by_direction_mₑ": {"in the ab plane": 7.2, "along c": "over 50"}, "hole_density_of_states_mass_mₑ": 27, "effective_density_of_valence_states_at_300_K_per_cm3": 3.5e+21, "valence_top_at": "near k = (0.56, −0.11, 0.16)", "distance_to_the_next_valence_band_eV": 0.01}, "structure": {"cell": {"a": 4.821, "c": 6.456}, "sites": [["Rb", "1a", 0, 0, 0], ["As", "1d", "1/3", "2/3", 0.5], ["Se", "1f", "2/3", "1/3", 0.5], ["O", "6l", 0.3836, 0.005, 0.3401]], "relaxed_in": "r²SCAN", "starting_structure": "a calculated one from the Alexandria database"}, "ground_state": {"method": "r²SCAN", "program": "dft", "energy_above_hull_meV_per_atom": 36, "magnetic_order": "none"}, "notes_on_the_results": {"notes": ["Holes, whose edge lies at a point near k = (0.56, −0.11, 0.16): 7.25 mₑ in the ab plane and 93 along c, with a harmonic mean of 10.5. Their density-of-states mass, with all bands and valleys, is 26.8 mₑ. At the edge's own wavevector, the next band lies 0.19 eV lower. Among the states within 0.1 eV of the edge, that vertical distance falls to about 0.01 eV."]}, "run_times": {"this_property": ["r²SCAN single point with band energies, 3 runs (9 atoms, 81 k-points): from 3 s (bands at 1 k-point) to 18 s (bands at 110 k-points) on 4 vCPUs, summing to 28 s.", "r²SCAN single point with band energies, 3 runs (9 atoms, 81 k-points): from 8 s (bands at 286 k-points) to 13 s (bands at 320 k-points) on 16 vCPUs (Intel Xeon), summing to 29 s.", "BoltzTraP2, band interpolation and Boltzmann transport (9 atoms, 5 bands, 410 irreducible k-points): 4 s on 4 vCPUs (AMD EPYC).", "Together these used 9.9 vCPU-minutes."]}}